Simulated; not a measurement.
{"formula": "MgInAlS4", "space_group": "Imma", "property": "orbital make-up of the electronic states", "method": {"name": "r²SCAN, with Löwdin's projections of the states", "program": "our DFT code", "known_error": "In our tests on 61 crystals, our DFT code and VASP agreed within 0.05 eV on a centre and 1 point on a share nine times in ten, but another choice of orbitals often changes a share by 10 to 60% of itself, and typically moves a centre by 0.1 eV, or by 0.3 for an early metal's d and 0.7 for a metal's p."}, "notes": ["Our DFT code projects the states on free atoms' orbitals, made orthogonal by Löwdin's method, and our own script averages over energy, so counts and shares are approximate.", "A shell's centre is the mean energy of the middle 80% of its filled states, over all its element's atoms, and its marks are the means around their 10% and 90% points. Its count includes its share of the bonds, so a formally empty shell has one too.", "Energies are from the valence-band top, and states are counted down to −17 eV. A shell may have gaps between its marks, so its centre is a mean and needn't be a level. Weight in a distant band can pull a mark far out, and the centre too.", "The shares of the highest filled and the lowest empty state are means over any states that are degenerate with them. Those within 0.3 eV can differ, since a flatter band nearby can outweigh that state.", "The rest of the states lies in shells that aren't named, such as most elements' outer s, or in no orbital, as between the atoms. Most metals' empty p shells aren't projected on, so their neighbours' counts and shares take in part of that weight.", "These states are calculated without spin–orbit coupling, which would split In 5p.", "The remaining notes are on the crystal's structure and ground state.", "The gap in r²SCAN is typically 20 to 30% too narrow, by our tests."], "values": {"filled_shells": {"In 5s": {"electrons_per_atom": 0.9, "centre_eV": -6.12, "lower_mark_eV": -12.8, "upper_mark_eV": -3.4}, "In 5p": {"electrons_per_atom": 1.6, "centre_eV": null, "lower_mark_eV": null, "upper_mark_eV": -1.6}, "Al 3p": {"electrons_per_atom": 1.5, "centre_eV": null, "lower_mark_eV": null, "upper_mark_eV": -1.9}, "S 3p": {"electrons_per_atom": 4.9, "centre_eV": -2.13, "lower_mark_eV": -4.7, "upper_mark_eV": -0.4}}, "shares_within_0.3_eV_of_the_valence_band_top_percent": {"S 3p": 97, "the rest": 2}, "shares_within_0.3_eV_of_the_conduction_band_bottom_percent": {"In 5s": 42, "Al 3p": 22, "S 3p": 21, "In 5p": 1, "the rest": 14}, "shares_of_the_highest_filled_state_percent": {"S 3p": 98, "the rest": 2}, "shares_of_the_lowest_empty_state_percent": {"In 5s": 44, "Al 3p": 23, "S 3p": 20, "the rest": 13}}, "structure": {"cell": {"a": 7.347, "b": 7.442, "c": 10.423}, "sites": [["Mg", "4c", 0.25, 0.25, 0.25], ["In", "4a", 0, 0, 0], ["Al", "4e", 0, 0.25, 0.6333], ["S", "8h", 0, 0.0076, 0.2493], ["S", "8i", 0.249, 0.25, 0.4969]], "relaxed_in": "r²SCAN", "starting_structure": "a calculated one from the Alexandria database"}, "ground_state": {"method": "r²SCAN", "program": "our DFT code", "energy_above_hull_meV_per_atom": 34, "magnetic_order": "none"}, "notes_on_the_results": {"notes": ["Part of In 5p lies far down, among the s bands, which pull its lower mark down to −12.6 eV, and can pull its centre too, which comes out at −6.16 eV, so neither is given as a value.", "Part of Al 3p lies far down, among the s bands, which pull its lower mark down to −12.4 eV, and can pull its centre too, which comes out at −6.22 eV, so neither is given as a value."]}, "run_times": {"this_property": ["Our DFT code, r²SCAN single point with density of states (14 atoms, 4×4×4 k-mesh, 9×9×9 k-mesh for the density of states): 15 s on 16 vCPUs (AMD EPYC)."]}}